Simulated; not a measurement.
{"formula": "Hf2ON2", "space_group": "P1", "property": "relaxed structure and formation energy", "method": {"name": "r²SCAN", "program": "dft", "known_error": "On compounds other than oxides and halides in our tests, it missed measured formation enthalpies by 0.06 eV per atom and volumes by 1.6% on average. Its competing phases and elements may have used any of our builds. Put on one zero, their energies agreed within 0.13 meV per atom in nine of ten, but about one magnetic run in fifty ended in another state."}, "notes": ["A learned potential took the relaxation's first steps, and DFT finished it. No distortion of lower symmetry was looked for, except any that an order of spins or orbitals brings, so the crystal may be unstable against one.", "The values with spin–orbit coupling rest on a further run, with no atom moved. All the others leave it out.", "The hull is built from a list of measured and predicted phases of these elements, in the same method. Most of those were relaxed by a learned potential and then loosely by DFT, which in a few left the potential's cell as it was.", "In our tests the cohesive energies of 22 transition metals missed by 0.4 eV per atom on average, and a compound carries its elements' errors in proportion.", "A label such as Hf1 counts that element's sites, in the structure's order.", "The formation energy is relative to hcp Hf, O₂ molecules and N₂ molecules.", "The gap in r²SCAN is typically 20 to 30% too narrow, by our tests."], "values": {"formation_energy_eV_per_atom": -2.466, "energy_above_hull_meV_per_atom": 2, "cohesive_energy_eV_per_atom": 7.49, "band_gap_eV": 2.39, "gap_is_direct": false, "least_direct_gap_eV": 2.52, "density_g_per_cm3": 10.5, "volume_Å3_per_atom": 12.68, "magnetic_order": "none", "formation_energy_with_spin_orbit_eV_per_atom": -2.462, "band_gap_with_spin_orbit_eV": 2.39, "least_direct_gap_with_spin_orbit_eV": 2.52, "dimensions_of_bonding": 3, "is_polar": true, "nearest_neighbours_Å": {"Hf–N": 2.07, "Hf–O": 2.11}, "neighbours": {"Hf1, Hf2, Hf7 and Hf16": "2 O at 2.11 to 2.24 Å and 4 N at 2.10 to 2.28 Å", "Hf3 and Hf5": "5 N at 2.09 to 2.23 Å and 1 O at 2.29 Å", "Hf4 and Hf15": "2 O at 2.15 to 2.20 Å and 4 N at 2.11 to 2.22 Å", "Hf6, Hf9, Hf10, Hf11 and Hf14": "4 N at 2.07 to 2.21 Å and 2 O at 2.21 to 2.32 Å", "Hf8": "3 O (1 at 2.11, 1 at 2.16 and 1 at 2.17 Å) and 3 N (1 at 2.12, 1 at 2.14 and 1 at 2.18 Å)", "Hf12": "4 N at 2.11 to 2.21 Å and 2 O at 2.19 and 2.20 Å", "Hf13": "3 N (1 at 2.07, 1 at 2.13 and 1 at 2.17 Å) and 3 O (1 at 2.14, 1 at 2.16 and 1 at 2.23 Å) [HfN₃O₃ octahedron, angles 78 to 104°]", "O1, O2, O3, O4 and O5": "4 Hf at 2.11 to 2.32 Å", "O6, O7 and O8": "4 Hf at 2.11 to 2.31 Å", "N1, N2, N3, N4, N5, N6, N7, N9, N10, N11, N12, N13, N14 and N16": "4 Hf at 2.07 to 2.28 Å", "N8 and N15": "4 Hf at 2.09 to 2.18 Å"}, "shortest_distances_of_other_pairs_Å": {"Hf–Hf": 3.19}, "lowest_mixture_of_other_formulas": [{"formula": "Hf3O3N2", "space_group": "Cmc2_1", "share_of_atoms": 0.533, "formation_energy_eV_per_atom": -2.988, "structure_is_from": "our own calculations"}, {"formula": "Hf3N4", "space_group": "Pnma", "share_of_atoms": 0.467, "formation_energy_eV_per_atom": -1.873, "structure_is_from": "the Materials Project"}], "energy_above_that_mixture_meV_per_atom": 2}, "structure": {"cell": {"a": 8.673, "b": 8.708, "c": 8.71, "alpha": 109.6, "beta": 109.46, "gamma": 109.2}, "sites": [["Hf", "1a", 0, 0, 0], ["Hf", "1a", 0.0068, 0.5043, 0.5027], ["Hf", "1a", 0.0368, 0.2858, 0.8139], ["Hf", "1a", 0.2152, 0.2423, 0.5359], ["Hf", "1a", 0.2419, 0.0329, 0.784], ["Hf", "1a", 0.2598, 0.5446, 0.2826], ["Hf", "1a", 0.2914, 0.8208, 0.0361], ["Hf", "1a", 0.4685, 0.7854, 0.7488], ["Hf", "1a", 0.4956, 0.5599, 0.0694], ["Hf", "1a", 0.5054, 0.0646, 0.5667], ["Hf", "1a", 0.5303, 0.2754, 0.3072], ["Hf", "1a", 0.7154, 0.7513, 0.544], ["Hf", "1a", 0.7503, 0.5306, 0.7938], ["Hf", "1a", 0.7612, 0.0525, 0.2943], ["Hf", "1a", 0.792, 0.3327, 0.0437], ["Hf", "1a", 0.9706, 0.7905, 0.2568], ["O", "1a", 0.017, 0.2624, 0.0614], ["O", "1a", 0.0248, 0.759, 0.0216], ["O", "1a", 0.2694, 0.4986, 0.5251], ["O", "1a", 0.4833, 0.3176, 0.5495], ["O", "1a", 0.5286, 0.7973, 0.0167], ["O", "1a", 0.5308, 0.0656, 0.8378], ["O", "1a", 0.7667, 0.8102, 0.3333], ["O", "1a", 0.8009, 0.5447, 0.5623], ["N", "1a", 0.0288, 0.5795, 0.2989], ["N", "1a", 0.211, 0.7597, 0.7527], ["N", "1a", 0.225, 0.992, 0.5149], ["N", "1a", 0.2389, 0.5711, 0.0483], ["N", "1a", 0.2805, 0.0772, 0.0582], ["N", "1a", 0.3028, 0.3075, 0.8218], ["N", "1a", 0.4852, 0.4928, 0.277], ["N", "1a", 0.4897, 0.8061, 0.5176], ["N", "1a", 0.5157, 0.0233, 0.3219], ["N", "1a", 0.7118, 0.5303, 0.0165], ["N", "1a", 0.7169, 0.7677, 0.7979], ["N", "1a", 0.7355, 0.2599, 0.2355], ["N", "1a", 0.7836, 0.2949, 0.7759], ["N", "1a", 0.9761, 0.0003, 0.7353], ["N", "1a", 0.9841, 0.2773, 0.5577], ["N", "1a", 0.99, 0.0439, 0.2493]], "relaxed_in": "r²SCAN", "before_relaxation": {"source": "a calculated one from the Materials Project", "space_group": "P1", "cell": {"a": 8.643, "b": 8.677, "c": 8.68, "alpha": 109.59, "beta": 109.45, "gamma": 109.22}, "sites": [["Hf", "1a", 0, 0, 0], ["Hf", "1a", 0.0062, 0.5038, 0.5026], ["Hf", "1a", 0.0371, 0.2859, 0.8146], ["Hf", "1a", 0.215, 0.2425, 0.5362], ["Hf", "1a", 0.2422, 0.0331, 0.7844], ["Hf", "1a", 0.2593, 0.5444, 0.2831], ["Hf", "1a", 0.2912, 0.8211, 0.0365], ["Hf", "1a", 0.4679, 0.7855, 0.7489], ["Hf", "1a", 0.4956, 0.5606, 0.0701], ["Hf", "1a", 0.5052, 0.0651, 0.5674], ["Hf", "1a", 0.5307, 0.2756, 0.3082], ["Hf", "1a", 0.7149, 0.7512, 0.5441], ["Hf", "1a", 0.7503, 0.5309, 0.7939], ["Hf", "1a", 0.7609, 0.0519, 0.2943], ["Hf", "1a", 0.7919, 0.3327, 0.0437], ["Hf", "1a", 0.9701, 0.7904, 0.2565], ["O", "1a", 0.0169, 0.2624, 0.0614], ["O", "1a", 0.0245, 0.7592, 0.0214], ["O", "1a", 0.2687, 0.4986, 0.5252], ["O", "1a", 0.4832, 0.3174, 0.5502], ["O", "1a", 0.5282, 0.7977, 0.0169], ["O", "1a", 0.5305, 0.066, 0.8377], ["O", "1a", 0.766, 0.81, 0.3333], ["O", "1a", 0.8004, 0.5443, 0.5623], ["N", "1a", 0.0284, 0.5795, 0.2988], ["N", "1a", 0.2108, 0.7598, 0.7528], ["N", "1a", 0.2245, 0.992, 0.5152], ["N", "1a", 0.2391, 0.5715, 0.049], ["N", "1a", 0.2807, 0.0774, 0.0585], ["N", "1a", 0.3026, 0.3078, 0.8222], ["N", "1a", 0.485, 0.4928, 0.2777], ["N", "1a", 0.4893, 0.8063, 0.5179], ["N", "1a", 0.5156, 0.0235, 0.3224], ["N", "1a", 0.7116, 0.5307, 0.0167], ["N", "1a", 0.7163, 0.7676, 0.7978], ["N", "1a", 0.7358, 0.26, 0.2358], ["N", "1a", 0.7838, 0.2953, 0.7764], ["N", "1a", 0.976, 0.0001, 0.7358], ["N", "1a", 0.9838, 0.277, 0.5579], ["N", "1a", 0.9897, 0.0437, 0.2493]]}}, "notes_on_the_results": {"notes": ["Through its 1 to 3 O and 3 to 5 N, each Hf shares edges with 6 Hf, and corners with 6 Hf (Hf–N/O–Hf 121 to 132°).", "Another structure of this formula, one from the Materials Project in space group P1 too, lies 4 meV per atom below the crystal, which counts as a tie, and has nearly the same volume.", "No moments survive from a start with parallel spins.", "The band gap is indirect, from the zone-boundary point k = (0.5, 0.5, −0.5) to Γ. The least direct gap lies at Γ. Here k is in the reciprocal axes of the conventional cell."]}, "run_times": {"relaxation_and_ground_state": ["The learned potential PET-MAD, first guess at the structure, which DFT may not use (40 atoms): 13 s on 4 vCPUs (AMD EPYC).", "r²SCAN single point, 3 runs (40 atoms): from 18 s (18 k-points) to 78 s (96 k-points) on 16 vCPUs (AMD EPYC), summing to 2.5 min.", "r²SCAN relaxation (40 atoms, 3×3×3 k-mesh, 6 steps): 46 s on 16 vCPUs (AMD EPYC).", "r²SCAN single point with band energies, 2 runs (40 atoms, 3×3×3 k-mesh): 43 s (bands at 29 k-points) and 2.2 min (bands at 120 k-points) on 16 vCPUs (AMD EPYC).", "r²SCAN+SOC single point with band energies (40 atoms, 18 k-points, bands at 14 k-points): 2.0 min on 16 vCPUs (AMD EPYC).", "Together these used 2.2 vCPU-hours."]}}